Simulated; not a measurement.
{"formula": "SrLaAuO3", "space_group": "Cmcm", "property": "Bader charges", "method": {"name": "r²SCAN, with Bader's analysis of the density", "program": "our DFT code", "known_error": "In our tests on over 100 crystals, our DFT code's and VASP's mean charges of an element differed by 0.01 e in the median, and by about 0.3 e at most, in perchlorates, where our DFT code's match a calculation with all the electrons."}, "notes": ["Sites are numbered by element in the order of the structure's list, and are given only where an element's atoms differ by 0.05 e or more.", "A Bader charge is not an oxidation state: in a salt it's usually smaller, and in an alloy it also counts how the atoms share the space.", "Our own script averages the atoms' charges, and gives any maximum of the density on a bond between two like atoms of a non-metal or metalloid to those atoms.", "The values leave out spin–orbit coupling.", "The remaining notes are on the crystal's structure and ground state.", "In our tests on compounds of Rh, Ir, Pd, Pt or Au with oxygen or a halogen, the gap in r²SCAN was typically 30 to 50% narrower than HSE06's, which may itself be too wide.", "With spin–orbit coupling a gap in r²SCAN is usually too narrow, so it needn't be nearer the real one than the gap without."], "structure": {"cell": {"a": 3.955, "b": 13.346, "c": 8.672}, "sites": [["Sr", "4c", 0, 0.3208, 0.25], ["La", "4a", 0, 0, 0], ["Au", "4c", 0, 0.623, 0.25], ["O", "4c", 0, 0.9254, 0.25], ["O", "8f", 0, 0.3834, 0.52]], "relaxed_in": "r²SCAN", "starting_structure": "a calculated one from the Open Quantum Materials Database"}, "values": {"mean_charges_e": {"Sr": 1.59, "La": 2.1, "Au": 0.16, "O": -1.28}, "charges_of_unlike_sites_e": {"O1": -1.4, "O2": -1.22}, "mean_basin_volumes_Å3": {"Sr": 19.0, "La": 18.7, "Au": 27.2, "O": 16.5}}, "ground_state": {"method": "r²SCAN", "program": "our DFT code", "energy_above_hull_meV_per_atom": 95, "magnetic_order": "none"}, "run_times": {"this_property": ["Our DFT code, r²SCAN single point with Bader charges (12 atoms, 240 k-points): 27 s on 4 vCPUs (AMD EPYC)."]}}